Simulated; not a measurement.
{"what": "The passage of one In atom through graphene with a six-atom hole (one ring) whose 6 rim atoms each carry one F.", "series": ["Metals through graphene with a six-atom hole (one ring) whose 6 rim atoms each carry one F (the metal changes)", "In through openings in graphene (the opening changes)"], "method": "Plane-wave PAW DFT in our DFT code, with a smooth cutoff about 570 eV, Gaussian smearing of 0.05 eV, a dipole correction and a search for lower electronic states at each minimum and top. Structures, and every value that names no other method, are from r²SCAN+rVV10 on a shifted 2×2 k-mesh, at its own lattice constant. The values of HSE06+rVV10, rev-vdW-DF2, RPBE are single points at those structures, and not their own minima or saddles. HSE06's rVV10 has our DFT code's own fitted damping. RPBE has no dispersion. Each value under energies includes the change that r²SCAN+rVV10 gave on a shifted 4×4 k-mesh. The periodic cell is neutral, with one guest, and the sheet free-standing, with no substrate, metal film or field. Energies are static, with no zero-point or thermal terms, and with collinear spin and no spin–orbit coupling.", "search": "The learned potential PET-MAD-S 1.6 proposed the structures: it dropped the atom on up to ten spots of each face (or of one, where they're alike) and put it at 16 random places in the sheet, all within 2.3 Å of the defect's middle, and relaxed 2 ways through, of which 1 had its minima relaxed in DFT. The minima and tops given here were then relaxed in r²SCAN+rVV10, with every atom free and the cell fixed, the tops by a climbing elastic band. The atom was also dropped into the widest channel in r²SCAN+rVV10 itself. The path is the lowest over all those hops, which may be joined through copies by symmetry. Hops that looked far lower than the highest weren't climbed. No path was tried on which the atom stays behind in place of one of the sheet's, so a lower route may exist.", "lab_check": "The barriers are unchecked, as we found no measured one for a metal's passage through a known opening. Against related measurements, mostly on supported sheets or bulk crystals, r²SCAN+rVV10 missed two of our marks. Taking a top under the free atom's energy plus 0.3 eV as passable, it gave 4 of 5 reported outcomes (3 of them inferred with DFT's help), but not the only one that was blocked, Au at bilayer silica. For K on graphene it gave a binding 46% (0.46 eV) stronger, and a height just over 7% lower, than those on graphite, against marks of 25% and 7%. It met our marks on 6 bond lengths in graphene's holes (1.2% off on average; 4 are EXAFS fits of N-doped carbon powders) and on adatoms' sites and magnetism (5 of 6 right, but not Co's site).", "known_errors": "The search can miss a lower path or minimum. A second one, with other random starts and twice the effort, moved 5 of 58 random cases' barriers by over 0.1 eV: one down by 0.4 eV (53%), and four up by 8 to 14%. Another learned potential led DFT to a barrier over 0.1 eV lower in 2 of 27 (by 4 to 5%), and to such a deeper minimum in 1 of 28 (by 7% of its binding). Cells about twice as large moved 10 barriers by 0.05 eV on average (1.5% of their mean, but 45% of the smallest), and their binding energies by up to 7%, though the cases that depend most on the k-mesh weren't among them. In 4 cases VASP, on the same structures, differed by up to 0.02 eV in the barrier (at most 8%) and up to 0.13 eV in the binding energy (29% of that one).", "definitions": "A minimum counts if the guest has pulled none of the sheet's atoms from its place and lies within 3.1 Å of the defect's axis, or else only where no other was found. A landing is the lowest such one that an atom dropped from that side relaxed into, which can lie within the sheet, or at which the proposed paths stopped at over 0.5 Å from the middle on that side, if the way from there has the same top. A barrier is the path's top over that landing, so it leaves out the energy to get away again afterwards. The binding energy is the free atom's and the empty sheet's, less that of the deepest minimum that counts, which needn't lie on the path. A height is over the sheet's middle plane, as that lies about the atom. The solid metal is tetragonal In.", "doubts": ["Some of these results are doubtful; see the notes after them."], "empty_sheet": {"cell": "C66F6", "unstrained_lattice_constant_A": 2.455, "faces_are_alike": true, "widest_straight_channel_radius_to_the_nuclei_A": 1.74, "buckling_A": 0.48, "cell_moment_muB": {"r²SCAN+rVV10": 0.0, "HSE06+rVV10": 0.0, "rev-vdW-DF2": 0.0, "RPBE": 0.0}, "work_function_of_the_upper_face_eV": 4.32, "about": "This is the lowest form that was found from starts near the plain cut. One whose atoms have hopped to other sites could be lower.", "largest_move_as_the_opening_relaxed_A": 0.26}, "free_atom_moment_muB": {"r²SCAN+rVV10": 1.0, "HSE06+rVV10": 1.0, "rev-vdW-DF2": 1.0, "RPBE": 1.0}, "outcome": "A trap lies on the path, out of which the atom has to climb about 0.9 eV in r²SCAN+rVV10, more than the barrier from above.", "energies": {"barrier_from_above_eV": {"r²SCAN+rVV10": 0.56, "HSE06+rVV10": 0.73, "rev-vdW-DF2": 0.64, "RPBE": 0.61}, "binding_energy_eV": {"r²SCAN+rVV10": 1.03, "HSE06+rVV10": 0.96, "rev-vdW-DF2": 1.04, "RPBE": 0.46}, "top_over_the_free_atom_eV": {"r²SCAN+rVV10": -0.47, "HSE06+rVV10": -0.23, "rev-vdW-DF2": -0.4, "RPBE": 0.15}, "deepest_minimum_over_the_solid_metal_eV": {"r²SCAN+rVV10": 1.62}, "top_over_the_solid_metal_eV": {"r²SCAN+rVV10": 2.18}, "deepest_minimum_over_an_adatom_on_the_perfect_sheet_eV": {"r²SCAN+rVV10": -0.09, "HSE06+rVV10": -0.02, "rev-vdW-DF2": -0.09, "RPBE": -0.09}, "top_over_an_adatom_on_the_perfect_sheet_eV": {"r²SCAN+rVV10": 0.47, "HSE06+rVV10": 0.71, "rev-vdW-DF2": 0.55, "RPBE": 0.51}}, "agreement": {"barrier_from_above": "The 4 functionals span 0.17 eV (30% of r²SCAN+rVV10's value), and agree on the sign.", "binding_energy": "The 4 functionals span 0.58 eV (56% of r²SCAN+rVV10's value), and agree on the sign.", "top_over_the_free_atom": "The 4 functionals span 0.62 eV (132% of r²SCAN+rVV10's value), and differ in sign."}, "landing_from_above": {"height_A": 2.45, "nearest_neighbours_A": {"C": [2.67, 2.77, 2.79]}, "guest_hirshfeld_moment_muB": 0.0, "guest_bader_charge_e": 0.74, "largest_move_of_a_sheet_atom_A": 0.12, "cell_moment_muB": {"r²SCAN+rVV10": 0.0, "HSE06+rVV10": 0.0, "rev-vdW-DF2": 0.0, "RPBE": 0.0}, "work_function_of_the_upper_face_eV": 3.21}, "top_of_the_path": {"height_A": 2.47, "nearest_neighbours_A": {"F": [2.23]}, "guest_hirshfeld_moment_muB": 0.03, "guest_bader_charge_e": 0.79, "largest_move_of_a_sheet_atom_A": 0.34, "cell_moment_muB": {"r²SCAN+rVV10": 1.0, "HSE06+rVV10": 1.0, "rev-vdW-DF2": 1.0, "RPBE": 1.0}, "work_function_of_the_upper_face_eV": 3.64, "energy_of_bending_the_sheet_alone_eV": 1.35}, "lower_minimum_with_an_atom_of_the_sheet_out_of_its_place": {"under_the_deepest_that_counts_eV": 0.44, "height_A": 1.67, "from_the_axis_A": 1.4, "nearest_neighbours_A": {"F": [2.0], "C": [2.27]}, "sheet_bonds_opened": ["C–F from 1.33 to 3.43 Å"]}, "path": {"about": "From above to below, in r²SCAN+rVV10, without the finer mesh. Energies count from the landing from above, and the images' include the smearing's entropy.", "steps": [{"minimum_eV": 0.0, "height_A": 2.45, "nearest_neighbours_A": {"C": [2.67, 2.77, 2.79]}}, {"hop": "climbed", "top_eV": 0.47, "images_height_A": [2.45, 2.47, 2.78, 2.4, 1.67, 1.21, 0.5, 0.17, -0.25], "images_eV": [0.0, 0.48, -0.21, -0.31, -0.42, -0.04, -0.07, -0.09, -0.11], "images_cell_moment_muB": [0.0, 1.0, 1.0, 1.0, 1.0, 1.0, 1.0, 0.0, 0.0], "its_dips_relaxed": [{"minimum_eV": -0.44, "height_A": 1.67, "nearest_neighbours_A": {"F": [2.0], "C": [2.27]}}]}, {"minimum_eV": -0.11, "height_A": -0.25, "nearest_neighbours_A": {"F": [2.0, 2.05], "C": [2.14, 2.16]}}, {"hop": "climbed", "top_eV": 0.47, "images_height_A": [-0.25, -0.62, -0.97, -1.63, -1.68, -2.46, -2.82, -2.46, -2.45], "images_eV": [-0.11, 0.01, -0.13, -0.33, -0.43, -0.29, -0.2, 0.48, -0.03], "images_cell_moment_muB": [0.0, 1.0, 1.0, 1.0, 1.0, 1.0, 1.0, 1.0, 0.0], "its_dips_relaxed": [{"minimum_eV": -0.44, "height_A": -1.65, "nearest_neighbours_A": {"F": [2.0], "C": [2.27]}}]}, {"minimum_eV": 0.0, "height_A": -2.45, "nearest_neighbours_A": {"C": [2.67, 2.77, 2.79]}}], "crosses_this_far_from_the_axis_A": 1.0}, "structures": {"about": "Cartesian positions in Å, from r²SCAN+rVV10, of the guest and of 24 of the sheet's atoms about its way.", "cell": [[14.728, 0.0, 0.0], [-7.364, 12.755, 0.0], [0.0, 0.0, 14.0]], "empty": ["C -1.23 3.56 0.01", "C 0.00 2.94 0.24", "C -1.23 4.97 -0.11", "C 2.54 -1.47 0.24", "C 2.54 1.47 -0.24", "C 1.23 3.56 0.01", "C 2.47 2.84 -0.01", "C -4.92 1.42 0.11", "C -3.69 0.72 -0.01", "C -4.91 2.84 0.14", "C -2.47 -2.84 0.01", "C -1.23 -3.56 -0.01", "C -3.69 -0.72 0.01", "C -2.54 -1.47 0.24", "C -2.54 1.47 -0.24", "C -3.69 3.55 0.11", "C -2.47 2.84 -0.01", "C 0.00 -2.94 -0.24", "F -1.50 -0.87 0.82", "F -1.50 0.87 -0.82", "F 0.00 1.74 0.82", "F 1.50 0.87 -0.82", "F 1.50 -0.87 0.82", "F 0.00 -1.74 -0.82"], "landing_from_above": ["In -2.41 1.43 2.33", "C -1.22 3.56 -0.04", "C 0.00 2.94 0.19", "C -1.22 4.98 -0.15", "C 2.55 -1.47 0.27", "C 2.55 1.46 -0.22", "C 1.23 3.55 0.00", "C 2.47 2.84 0.00", "C -4.92 1.42 0.11", "C -3.69 0.71 -0.04", "C -4.92 2.84 0.15", "C -2.46 -2.84 0.00", "C -1.22 -3.56 0.00", "C -3.70 -0.72 -0.03", "C -2.55 -1.47 0.20", "C -2.55 1.47 -0.33", "C -3.69 3.55 0.10", "C -2.46 2.84 -0.05", "C 0.00 -2.94 -0.22", "F -1.51 -0.83 0.80", "F -1.52 0.87 -0.94", "F -0.04 1.73 0.80", "F 1.50 0.86 -0.80", "F 1.51 -0.87 0.86", "F 0.01 -1.73 -0.80"], "top_of_the_path": ["In -1.78 1.43 2.41", "C -1.23 3.56 -0.18", "C 0.00 2.90 -0.10", "C -1.23 4.97 -0.17", "C 2.55 -1.47 0.33", "C 2.54 1.46 -0.25", "C 1.24 3.55 -0.15", "C 2.47 2.84 -0.12", "C -4.92 1.42 0.07", "C -3.69 0.71 -0.03", "C -4.91 2.84 0.09", "C -2.47 -2.84 0.06", "C -1.22 -3.55 0.05", "C -3.70 -0.72 0.03", "C -2.56 -1.47 0.27", "C -2.54 1.46 -0.30", "C -3.69 3.55 0.02", "C -2.47 2.85 -0.16", "C 0.00 -2.93 -0.15", "F -1.52 -0.85 0.89", "F -1.48 0.83 -0.82", "F -0.01 1.82 1.13", "F 1.47 0.82 -0.72", "F 1.52 -0.88 0.95", "F 0.01 -1.72 -0.71"]}, "notes_on_the_results": {"doubts": ["The finer k-mesh moved r²SCAN+rVV10's barrier from 0.47 to 0.56 eV, so it probably depends on the cell's size too."]}, "run_times": ["relaxation with r²SCAN+rVV10 in our DFT code (2 atoms): 4 s on 8 vCPUs (AMD EPYC).", "starting structures, relaxed by the learned potential PET-MAD-S 1.6 (72 atoms): 56 s on 4 vCPUs (AMD EPYC).", "r²SCAN+rVV10 relaxations in our DFT code, with searches for lower electronic states, 18 runs (72 to 73 atoms): 156 to 776 s each on 16 vCPUs (AMD EPYC, AMD EPYC 9755, Intel Xeon).", "a search for resting places and paths, by the learned potential PET-MAD-S 1.6 (73 atoms): 619 s on 8 vCPUs (Intel Xeon).", "r²SCAN+rVV10 climbing elastic band in our DFT code, with a search for lower electronic states at its top, 4 runs (73 atoms): 606 to 7,737 s each on 16 vCPUs (Intel Xeon).", "single points in our DFT code, with searches for lower electronic states, by r²SCAN+rVV10, rev-vdW-DF2, RPBE, 4 runs (1 to 73 atoms): 265 to 1,224 s each on 16 vCPUs (AMD EPYC, Intel Xeon).", "HSE06+rVV10 single point in our DFT code, started from r²SCAN+rVV10's, with searches for lower electronic states, 3 runs (72 to 73 atoms): 26 to 44 s each on one H100.", "single points in our DFT code, with searches for lower electronic states, by r²SCAN+rVV10 (72 atoms): 120 s on 16 vCPUs (AMD EPYC).", "HSE06+rVV10 single point in our DFT code, started from r²SCAN+rVV10's, with searches for lower electronic states (1 atoms): 29 s on one H200.", "r²SCAN+rVV10 relaxation of the solid metal in our DFT code (1 atoms): 37 s on 8 vCPUs (AMD EPYC)."]}